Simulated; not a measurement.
{"formula": "K2YPaS4", "space_group": "P2/m", "property": "orbital make-up of the electronic states", "method": {"name": "r²SCAN+rVV10, with Löwdin's projections of the states", "program": "our DFT code", "known_error": "In our tests on 61 crystals, our DFT code and VASP agreed within 0.05 eV on a centre and 1 point on a share nine times in ten, but another choice of orbitals often changes a share by 10 to 60% of itself, and typically moves a centre by 0.1 eV, or by 0.3 for an early metal's d and 0.7 for a metal's p."}, "notes": ["Our DFT code projects the states on free atoms' orbitals, made orthogonal by Löwdin's method, and our own script averages over energy, so counts and shares are approximate.", "A shell's centre is the mean energy of the middle 80% of its filled states, over all its element's atoms, and its marks are the means around their 10% and 90% points. Its count includes its share of the bonds, so a formally empty shell has one too.", "Energies are from the Fermi level, and states are counted down to −12 eV, or −17 for K 3p, Y 4d, Pa 6d and S 3p. A shell may have gaps between its marks, so its centre is a mean and needn't be a level. Weight in a distant band can pull a mark far out, and the centre too.", "In reality the 5f states of Pa are much changed by spin–orbit coupling and by correlation, which are left out, so their figures are only a rough guide.", "Densities of states are of both spins, and are converged to about 5%, except beside narrow peaks and in dips. Those at the Fermi level are averaged over about 0.1 eV, so beside a steep edge they take in its tail.", "The empty d shell of K isn't projected on, though those of Ca, Sr and Ba are. So the other atoms' figures take in part of that weight, and can read up to about a fifth higher than they would beside one of those three.", "The rest of the states lies in shells that aren't named, such as most elements' outer s, or in no orbital, as between the atoms. Most metals' empty p shells aren't projected on, so their neighbours' counts and shares take in part of that weight.", "The d shells of Y and Pa are wide enough to take in part of the neighbours' states, so their weight in the filled states and at the Fermi level can be too high.", "The remaining notes are on the crystal's structure and ground state.", "Few compounds of Pa have been made, so a missing competing phase is likelier than usual.", "A partly filled 5f shell has several states in r²SCAN, and a calculation can end in one that is up to 0.1 eV per atom above the lowest, with another gap and another ranking of the magnetic orders.", "r²SCAN puts the filled 5f levels of protactinium too high and the empty ones too low, which can close a gap.", "r²SCAN+rVV10 can give a metal moments that are too large, or that the real one lacks, and can choose the wrong order."], "caution": "The crystal's structure or ground state is in some doubt; see the notes after the results.", "structure": {"cell": {"a": 7.025, "b": 4, "c": 7.68, "beta": 107.39}, "sites": [["K", "1a", 0, 0, 0], ["K", "1e", 0.5, 0.5, 0], ["Y", "1f", 0, 0.5, 0.5], ["Pa", "1g", 0.5, 0, 0.5], ["S", "2m", 0.2339, 0, 0.7069], ["S", "2n", 0.2597, 0.5, 0.2899]], "relaxed_in": "r²SCAN+rVV10", "starting_structure": "a calculated one from the Alexandria database"}, "values": {"filled_shells": {"K 3p": {"electrons_per_atom": 6.0, "centre_eV": -15.29, "lower_mark_eV": -15.5, "upper_mark_eV": -14.9}, "Y 4d": {"electrons_per_atom": 1.8, "centre_eV": null, "lower_mark_eV": null, "upper_mark_eV": -1.8}, "Pa 6d": {"electrons_per_atom": 2.5, "centre_eV": null, "lower_mark_eV": null, "upper_mark_eV": -0.9}, "Pa 5f": {"electrons_per_atom": 1.9, "centre_eV": -1.06, "lower_mark_eV": -3.9, "upper_mark_eV": -0.1}, "S 3p": {"electrons_per_atom": 4.8, "centre_eV": -4.14, "lower_mark_eV": -5.2, "upper_mark_eV": -3.3}}, "states_at_the_fermi_level_per_eV_per_atom": 0.27, "mean_states_per_eV_per_atom_in_ranges_from_the_fermi_level": {"−1.5 to 0 eV": 0.17, "−0.3 to 0 eV": 0.78, "0 to 0.3 eV": 0.18, "0 to 1.5 eV": 0.83}, "shares_at_the_fermi_level_percent": {"Pa 5f": 60, "Pa 6d": 20, "Y 4d": 8, "S 3p": 5, "the rest": 6}, "states_at_the_fermi_level_per_eV_per_atom_of_its_element": {"Y 4d": 0.17, "Pa 6d": 0.43, "Pa 5f": 1.29, "S 3p": 0.025}}, "ground_state": {"method": "r²SCAN+rVV10", "program": "our DFT code", "energy_above_hull_meV_per_atom": 51, "magnetic_order": "antiferromagnetic"}, "notes_on_the_results": {"notes": ["Part of Y 4d lies far down, among the s bands, which pull its lower mark down to −12.7 eV, and can pull its centre too, which comes out at −5.04 eV, so neither is given as a value.", "Part of Pa 6d lies far down, among the s bands, which pull its lower mark down to −13.8 eV, and can pull its centre too, which comes out at −5.39 eV, so neither is given as a value.", "Within 1.5 eV of the Fermi level the density of states, per eV and atom and averaged over about 0.1 eV, is highest (1.69) at the upper end of that range. Unaveraged, it is under 0.002, as in a gap or a very light band, from about −2.92 to −0.42 eV.", "The remaining notes are on the crystal's structure and ground state.", "The ground state's moments on protactinium are the spins alone, without the orbital moments that spin–orbit coupling brings. The real moments on protactinium, and their order, may be quite different, or they may vanish."]}, "run_times": {"this_property": ["Our DFT code, r²SCAN+rVV10 single point with density of states (16 atoms, 135 k-points, 850-point k-mesh for the density of states, spin-polarised): 3.4 min on 16 vCPUs (Intel Xeon)."]}}